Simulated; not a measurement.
{"formula": "Fr2KMnF6", "space_group": "I4/mmm", "property": "effective masses", "method": {"name": "r²SCAN+U without spin–orbit coupling or phonons, as the bare bands' conductivity masses, averaged over each edge's carriers at 300 K", "program": "The DFT code and BoltzTraP2 26.3.1"}, "notes": ["A carrier's mass is the harmonic mean over directions.", "The distance to the next band is the least at one k-point, among the states within 0.1 eV of the edge.", "A density-of-states mass is that of one band with both spins which would hold as many carriers.", "The moments are held in their order, which a real crystal may have lost at 300 K. Another order, even of nearly the same energy, can halve or double a heavy mass.", "Values are capped at 50 mₑ. A heavier mass is only rough, and the interpolation's noise can make it far too light.", "These masses can depend strongly on the U, and with the same U two codes differed by a quarter in one of our tests. Real carriers in such a crystal may hop as small polarons, which are left out.", "Coordinates of k are in the reciprocal axes of the conventional cell.", "The remaining notes are on the crystal's structure and ground state.", "Nearly all the compounds of Fr from which the hull is built are copies of like elements' compounds, so a missing competing phase is likelier than usual.", "In our tests on five chlorides and bromides, the gap in r²SCAN with a U was up to 1.5 eV too narrow. We have tested no fluoride, whose gap may be several eV too narrow.", "r²SCAN+U can choose the wrong magnetic order, or give one to a crystal that really has none."], "caution": "Some of these results are doubtful; see the notes after them.", "structure": {"cell": {"a": 6.37, "c": 9.421}, "sites": [["Fr", "4d", 0, 0.5, 0.25], ["K", "2a", 0, 0, 0], ["Mn", "2b", 0, 0, 0.5], ["F", "4e", 0, 0, 0.2754], ["F", "8h", 0.2915, 0.2915, 0]], "relaxed_in": "r²SCAN+U (U = 1.7 eV on Mn)", "starting_structure": "a guess, made by putting other elements into another crystal's structure, with its cell estimated from like compounds, by learned potentials and a fit to DFT's volumes"}, "values": {"electron_mass_mₑ": 6.7, "electron_masses_by_direction_mₑ": {"in the ab plane": 4.5, "along c": "over 50"}, "electron_density_of_states_mass_mₑ": 6.4, "effective_density_of_conduction_states_at_300_K_per_cm3": 4e+20, "conduction_bottom_at": "zone-boundary point k = (0.5, 0.5, 0)", "distance_to_the_next_conduction_band_of_its_spin_eV": 3.16, "distance_to_the_conduction_bottom_of_the_other_spin_eV": 2.08, "hole_mass_mₑ": 7.4, "hole_masses_by_direction_mₑ": {"in the ab plane": "over 50", "along c": 2.7}, "hole_density_of_states_mass_mₑ": 12, "effective_density_of_valence_states_at_300_K_per_cm3": 1e+21, "valence_top_at": "zone-boundary point k = (0.5, 0, 0.5)", "distance_to_the_next_valence_band_of_its_spin_eV": 1.47, "distance_to_the_valence_top_of_the_other_spin_eV": 1.89}, "ground_state": {"method": "r²SCAN+U", "program": "dft", "energy_above_hull_meV_per_atom": 0, "magnetic_order": "ferromagnetic", "kind_of_order_is_decided_in_this_method": false}, "notes_on_the_results": {"notes": ["Electrons, whose edge lies at the zone-boundary point k = (0.5, 0.5, 0): 4.49 mₑ in the ab plane and 10000 along c, with a harmonic mean of 6.74. Their density-of-states mass, that of one band with both spins which would hold as many carriers as all their valleys do, is 6.36 mₑ. At the edge's own wavevector, the next band of its spin lies 5.06 eV higher. Among the states within 0.1 eV of the edge, that vertical distance falls to about 3.16 eV. The other spin's edge lies about 2.08 eV higher.", "Holes, whose edge lies at the zone-boundary point k = (0.5, 0, 0.5): 63 mₑ in the ab plane and 2.69 along c, with a harmonic mean of 7.43. Their density-of-states mass, that of one band with both spins which would hold as many carriers as all their valleys do, is 11.8 mₑ. At the edge's own wavevector, the next band of its spin lies 1.67 eV lower. Among the states within 0.1 eV of the edge, that vertical distance falls to about 1.47 eV. The other spin's edge lies about 1.89 eV lower.", "The gap of these bands, 1.76 eV, is well under HSE06's, 3.58, but HSE06 can overstate the gaps of such compounds, so either may be the nearer.", "The remaining notes are on the crystal's structure and ground state.", "The magnetic order is undecided, since the lowest states are too close to rank with confidence."], "on_the_method": {"known_error": "We have no test on magnets or on bands as narrow as its electrons' and holes', whose masses depend strongly on the functional and the U, and whose real carriers often hop as small polarons."}}, "run_times": {"this_property": ["r²SCAN+U single point with band energies, 4 runs (10 atoms, 200 k-points, spin-polarised): from 12 s (bands at 40 k-points) to 25 s (bands at 320 k-points) on 16 vCPUs (AMD EPYC), summing to 81 s.", "r²SCAN+U single point with band energies (10 atoms, 200 k-points, bands at 1 k-point, spin-polarised): 21 s on 4 vCPUs (AMD EPYC).", "BoltzTraP2, band interpolation and Boltzmann transport (10 atoms, 2 bands, 231 irreducible k-points): 3 s on 4 vCPUs (Intel Xeon).", "Together these used 23 vCPU-minutes."]}}